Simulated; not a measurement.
{"material": "amorphous SiO₂/largely crystalline HfO₂ with an oxide layer of 50% Sm and 50% Te", "family": "dipole layers between amorphous silica and largely crystalline hafnia", "design": {"dopant": "Sm", "codopant": "Te", "share": 50}, "added_cations_1e14_per_cm2": {"Sm": 3.63, "Te": 3.63}, "method": "Learned potentials made this structure. NEP89 quenched the two films, and PET-MAD relaxed them, and then, with every mass set to 25 u, melted the middle of the stack at 5000 K, held it at 3200 K for 4.5 ps, cooled it to 1400 K in 9 ps and then to 100 K, and relaxed it. r²SCAN in our DFT code at 500 eV (PAW, Γ point, dipole correction) then relaxed it for up to 12 steps, towards 0.12 eV/Å. Atoms tagged 0 stayed where the potentials put them, and those tagged 2 moved as one body. The undoped stacks' and crystalline oxides' values were calculated beforehand in our DFT code, with the same PAW files. A threshold shift is the vacuum step of a blank, which is the same stack with a layer of HfO₂, less this stack's. The learned potential is poor for open 4f shells, so it melted Y in place of Sm, and only the DFT relaxation tells the two apart. There Sm is trivalent, with its 4f electrons held in the core, so their levels are left out of the gap.", "check_against_measurements": "This method missed its check: for six elements, differences between mean shifts were 0.32 V off, where 0.25 was allowed and predicting no change gives 0.44. That supports a large change's direction, and not its size. The other quantities are unchecked. No measured shift was compared for Sm. No measured shift was compared for Te.", "limits": "There is no silicon channel, gate metal or fixed charge, and the layer was put at the interface by hand. The potentials have no explicit long-range electrostatics. PET-MAD's energies favour large dipoles more than r²SCAN's do, so it probably exaggerates differences between layers. The slab's free faces can set its gap. The melt's height is fixed by an assumed volume for each oxide, which the added thickness mostly repeats.", "note": "This is one small glass. Its step scatters from glass to glass by 0.6 to 1.2 V, depending on the layer, so only the mean of many is a prediction. A state's shares are as our DFT code divides it among the atoms, and another division would give other shares.", "caution": "Some of these results are doubtful; see the notes after them.", "zero_of_the_shifts": "The blank only adds HfO₂ to HfO₂, which should shift nothing, yet its vacuum step lies 0.26 ± 0.05 V from that of the stack with no layer, for an unknown cause. So the zero of these shifts is unsure by about that much, and those from the blank were mostly more negative than the measured ones.", "threshold_shift_of_all_cells_V": {"mean": -0.492, "standard_error": 0.078, "cells": 128, "mean_from_the_stack_with_no_layer": -0.228}, "r2SCAN": {"vacuum_step_hafnia_less_silica_eV": -1.712, "slab_gap_eV": 3.574, "highest_filled_state_shares": {"Si": 0.04, "O": 0.94, "Hf": 0.0, "Sm": 0.02, "Te": 0.0}, "lowest_empty_state_shares": {"Si": 0.01, "O": 0.46, "Hf": 0.05, "Sm": 0.03, "Te": 0.45}, "threshold_shift_V": 0.172, "largest_force_left_eV_per_angstrom": 0.089, "dopants": {"Sm": {"effective_coordination_number": 5.59, "oxygen_bond_angstrom": 2.341, "share_of_its_oxygens_on_Si": 0.65, "share_of_its_oxygens_on_Hf": 0.55}, "Te": {"effective_coordination_number": 3.32, "oxygen_bond_angstrom": 1.925, "share_of_its_oxygens_on_Si": 0.23, "share_of_its_oxygens_on_Hf": 0.77}}, "Si_O_Si_bridges": 40, "oxygens_on_one_Si": 16, "O_O_bonds": 0}, "structure_from_the_learned_potentials": {"cell_angstrom": [10.5, 10.5, 30.0], "elements": "Si O Si O O O O Si Si Si O Si Si O O O O O Si O O O Si Si O O Si O O Si Si O Si O O O O O Si O O Si O O O O O Si Si O O O O Si Si O O O O O O Si Si O O O O Si O Si O O O Hf Hf O Hf Hf O Hf Hf O O O O O O O O O Hf Hf Hf O O O O O O O Hf Hf Hf Hf O O O O Hf O O O Hf O O Hf O O O O O Hf O O O O O Hf O O O O Hf O Hf Hf Hf Hf O O O O O Hf O Sm O O Te Te Sm O O O O O O O O O Sm O Sm Te O Te", "tags": "1111100100001101100111010101011000010011100001010010110000011100101110112221112112112111112221111212111212121111121222121121221211121111121112211111111111111111111111", "positions_angstrom": [[6.4, 6.818, 9.659], [0.318, 10.303, 12.26], [1.503, 2.574, 10.355], [6.834, 5.932, 10.938], [7.358, 0.329, 9.968], [4.228, 0.771, 5.993], [3.615, 0.023, 8.347], [0.691, 6.609, 10.04], [8.544, 1.323, 6.109], [1.654, 8.799, 6.613], [7.317, 7.693, 6.09], [6.32, 3.353, 6.145], [9.95, 4.173, 11.673], [6.972, 3.578, 9.854], [10.498, 6.438, 8.534], [4.481, 4.263, 9.63], [8.396, 4.083, 11.963], [3.289, 8.769, 6.444], [4.272, 9.977, 6.962], [6.716, 8.346, 9.946], [4.277, 2.511, 15.849], [9.459, 6.081, 13.975], [1.027, 1.058, 5.824], [5.603, 3.049, 9.145], [3.034, 5.487, 8.01], [5.796, 3.777, 12.252], [7.544, 6.204, 6.733], [0.358, 8.08, 10.663], [8.376, 9.32, 7.973], [6.936, 4.343, 11.297], [8.11, 0.973, 15.13], [3.107, 3.1, 7.119], [0.102, 6.146, 6.954], [7.594, 2.522, 5.56], [7.888, 10.376, 5.693], [7.52, 10.393, 14.107], [9.104, 5.886, 6.426], [1.35, 9.315, 8.155], [3.77, 1.193, 15.035], [9.888, 10.43, 9.756], [10.383, 5.513, 10.933], [2.081, 4.222, 7.654], [1.308, 1.248, 7.43], [0.946, 4.78, 6.647], [2.177, 1.953, 5.046], [0.342, 4.404, 15.698], [8.712, 1.345, 7.753], [7.084, 9.538, 10.948], [7.343, 9.203, 6.693], [6.665, 4.953, 6.152], [9.368, 1.88, 14.584], [1.139, 9.95, 5.566], [8.561, 9.115, 11.571], [3.658, 5.687, 9.456], [8.544, 0.18, 8.877], [5.803, 9.532, 7.085], [6.145, 2.661, 7.623], [0.892, 7.412, 6.305], [7.179, 6.339, 8.311], [10.472, 2.773, 10.978], [1.554, 3.614, 9.103], [10.101, 9.489, 11.081], [2.012, 0.276, 8.541], [4.918, 3.121, 5.308], [2.297, 6.227, 10.254], [10.025, 1.533, 5.464], [2.396, 2.707, 11.7], [0.297, 5.202, 14.296], [4.976, 1.785, 9.856], [3.613, 2.255, 5.819], [4.779, 6.826, 9.503], [1.657, 6.093, 14.061], [2.056, 9.665, 23.105], [9.062, 7.993, 24.235], [0.323, 5.557, 22.627], [0.003, 6.026, 20.633], [9.004, 2.66, 22.092], [7.474, 0.742, 19.772], [9.071, 4.567, 23.133], [3.89, 5.269, 18.84], [5.868, 7.847, 20.465], [7.312, 6.748, 24.363], [7.309, 3.63, 21.618], [7.462, 1.126, 21.836], [5.56, 1.601, 23.81], [4.201, 7.992, 14.032], [4.234, 8.984, 20.574], [3.742, 2.991, 18.393], [8.46, 7.316, 18.61], [5.576, 1.6, 20.262], [3.803, 0.266, 23.642], [7.304, 0.265, 23.654], [5.559, 8.002, 24.229], [1.767, 2.198, 20.085], [3.627, 1.174, 21.805], [2.42, 7.77, 15.99], [5.544, 6.823, 18.692], [3.814, 9.188, 24.945], [7.504, 8.867, 20.909], [9.062, 1.597, 23.826], [0.382, 0.404, 19.88], [5.69, 9.446, 14.005], [3.64, 1.31, 19.629], [3.822, 5.56, 22.626], [3.831, 3.664, 21.515], [2.061, 1.601, 23.808], [7.331, 6.169, 20.664], [2.051, 7.094, 22.429], [0.248, 3.842, 19.468], [0.223, 8.823, 17.564], [0.428, 8.892, 20.64], [0.244, 4.037, 13.118], [2.103, 2.683, 22.104], [5.573, 4.574, 23.122], [9.12, 10.071, 19.158], [0.301, 0.263, 23.652], [5.553, 7.094, 22.423], [3.812, 6.746, 24.366], [4.224, 10.216, 15.653], [0.308, 9.183, 24.954], [0.37, 2.551, 17.846], [8.408, 9.065, 17.41], [7.302, 9.186, 24.954], [3.713, 6.284, 20.672], [2.072, 4.571, 23.124], [0.313, 6.742, 24.372], [9.315, 1.99, 20.137], [7.327, 5.558, 22.625], [0.302, 3.629, 21.603], [9.084, 4.513, 18.587], [4.515, 0.85, 13.623], [5.561, 9.666, 23.093], [7.275, 5.52, 18.576], [2.279, 10.246, 19.469], [5.776, 2.825, 17.341], [9.19, 7.762, 20.475], [5.57, 2.665, 22.025], [2.058, 7.997, 24.234], [8.79, 0.242, 16.431], [7.37, 2.01, 18.275], [0.388, 0.97, 21.825], [9.065, 7.09, 22.427], [9.056, 9.661, 23.108], [2.428, 8.203, 20.548], [3.473, 5.339, 16.819], [0.619, 1.648, 13.305], [1.792, 1.028, 9.933], [5.931, 9.811, 12.018], [8.809, 7.947, 14.046], [3.424, 6.484, 14.893], [8.966, 3.113, 16.765], [6.428, 9.108, 16.18], [5.684, 4.286, 18.989], [6.601, 9.576, 18.644], [6.985, 7.73, 13.774], [2.177, 1.553, 14.884], [7.045, 4.424, 16.871], [4.741, 0.766, 17.928], [2.403, 7.384, 18.709], [8.823, 7.763, 15.914], [4.532, 2.134, 11.849], [7.044, 2.037, 15.739], [2.184, 3.359, 16.781], [4.987, 9.438, 17.399], [1.84, 4.714, 18.752], [1.086, 7.207, 17.332]]}, "structure_after_r2SCAN": {"cell_angstrom": [10.5, 10.5, 30.0], "elements": "Si O Si O O O O Si Si Si O Si Si O O O O O Si O O O Si Si O O Si O O Si Si O Si O O O O O Si O O Si O O O O O Si Si O O O O Si Si O O O O O O Si Si O O O O Si O Si O O O Hf Hf O Hf Hf O Hf Hf O O O O O O O O O Hf Hf Hf O O O O O O O Hf Hf Hf Hf O O O O Hf O O O Hf O O Hf O O O O O Hf O O O O O Hf O O O O Hf O Hf Hf Hf Hf O O O O O Hf O Sm O O Te Te Sm O O O O O O O O O Sm O Sm Te O Te", "tags": "1111100100001101100111010101011000010011100001010010110000011100101110112221112112112111112221111212111212121111121222121121221211121111121112211111111111111111111111", "positions_angstrom": [[6.415, 6.832, 9.661], [0.362, 10.264, 12.259], [1.5, 2.59, 10.355], [6.904, 5.974, 10.937], [7.382, 0.322, 9.996], [4.228, 0.771, 5.993], [3.615, 0.023, 8.347], [0.701, 6.612, 10.032], [8.544, 1.323, 6.109], [1.654, 8.799, 6.613], [7.317, 7.693, 6.09], [6.32, 3.353, 6.145], [9.988, 4.206, 11.711], [6.986, 3.61, 9.872], [10.498, 6.438, 8.534], [4.47, 4.228, 9.629], [8.434, 4.113, 11.998], [3.289, 8.769, 6.444], [4.272, 9.977, 6.962], [6.686, 8.368, 9.954], [4.434, 2.545, 15.987], [9.476, 6.099, 14.118], [1.027, 1.058, 5.824], [5.631, 3.048, 9.152], [3.034, 5.487, 8.01], [5.834, 3.876, 12.278], [7.544, 6.204, 6.733], [0.387, 8.084, 10.645], [8.376, 9.32, 7.973], [6.985, 4.393, 11.311], [8.199, 1.058, 15.236], [3.107, 3.1, 7.119], [0.102, 6.146, 6.954], [7.594, 2.522, 5.56], [7.888, 10.376, 5.693], [7.604, 10.471, 14.226], [9.104, 5.886, 6.426], [1.35, 9.315, 8.155], [3.95, 1.229, 15.155], [9.895, 10.432, 9.753], [10.393, 5.535, 10.942], [2.081, 4.222, 7.654], [1.308, 1.248, 7.43], [0.946, 4.78, 6.647], [2.177, 1.953, 5.046], [0.464, 4.455, 15.744], [8.712, 1.345, 7.753], [7.118, 9.525, 10.973], [7.343, 9.203, 6.693], [6.665, 4.953, 6.152], [9.439, 1.955, 14.649], [1.139, 9.95, 5.566], [8.594, 9.09, 11.574], [3.662, 5.665, 9.458], [8.544, 0.18, 8.877], [5.803, 9.532, 7.085], [6.145, 2.661, 7.623], [0.892, 7.412, 6.305], [7.179, 6.339, 8.311], [10.486, 2.797, 11.016], [1.542, 3.622, 9.1], [10.122, 9.48, 11.069], [2.012, 0.276, 8.541], [4.918, 3.121, 5.308], [2.304, 6.216, 10.252], [10.025, 1.533, 5.464], [2.4, 2.743, 11.695], [0.366, 5.264, 14.351], [5.04, 1.76, 9.852], [3.613, 2.255, 5.819], [4.795, 6.79, 9.515], [1.664, 6.245, 14.164], [2.221, 9.769, 23.257], [9.227, 8.098, 24.387], [0.488, 5.661, 22.779], [0.186, 6.156, 20.79], [9.174, 2.763, 22.254], [7.639, 0.873, 19.922], [9.236, 4.672, 23.284], [4.046, 5.379, 18.976], [6.036, 7.961, 20.62], [7.477, 6.853, 24.515], [7.478, 3.741, 21.778], [7.614, 1.244, 21.995], [5.725, 1.705, 23.961], [4.298, 8.046, 14.229], [4.386, 9.073, 20.756], [3.923, 3.108, 18.548], [8.625, 7.44, 18.747], [5.741, 1.733, 20.406], [3.968, 0.37, 23.794], [7.469, 0.369, 23.806], [5.724, 8.106, 24.38], [1.932, 2.31, 20.246], [3.797, 1.279, 21.962], [2.511, 7.833, 16.126], [5.706, 6.941, 18.848], [3.979, 9.292, 25.097], [7.672, 8.976, 21.072], [9.227, 1.702, 23.977], [0.546, 0.514, 20.02], [5.83, 9.476, 14.119], [3.805, 1.43, 19.793], [3.987, 5.664, 22.777], [3.995, 3.759, 21.679], [2.226, 1.706, 23.959], [7.499, 6.286, 20.812], [2.216, 7.199, 22.58], [0.412, 3.943, 19.616], [0.392, 8.944, 17.719], [0.579, 9.011, 20.794], [0.308, 4.13, 13.148], [2.261, 2.785, 22.264], [5.738, 4.678, 23.274], [9.274, 10.2, 19.281], [0.466, 0.368, 23.804], [5.718, 7.198, 22.575], [3.977, 6.851, 24.518], [4.412, 10.278, 15.813], [0.473, 9.288, 25.106], [0.528, 2.619, 18.033], [8.556, 9.181, 17.538], [7.466, 9.29, 25.106], [3.86, 6.374, 20.815], [2.236, 4.676, 23.276], [0.478, 6.847, 24.524], [9.464, 2.099, 20.296], [7.492, 5.662, 22.777], [0.466, 3.747, 21.752], [9.238, 4.632, 18.764], [4.702, 0.874, 13.753], [5.726, 9.77, 23.245], [7.433, 5.63, 18.719], [2.443, 10.355, 19.65], [5.921, 2.936, 17.486], [9.35, 7.867, 20.627], [5.744, 2.773, 22.188], [2.223, 8.101, 24.386], [8.912, 0.36, 16.542], [7.5, 2.111, 18.417], [0.54, 1.087, 21.979], [9.23, 7.194, 22.579], [9.221, 9.765, 23.26], [2.575, 8.304, 20.697], [3.663, 5.468, 16.944], [0.725, 1.633, 13.344], [1.794, 1.047, 9.928], [6.023, 9.776, 12.115], [8.938, 7.97, 14.159], [3.472, 6.546, 15.005], [9.113, 3.2, 16.852], [6.598, 9.174, 16.36], [5.851, 4.406, 19.152], [6.749, 9.69, 18.802], [7.116, 7.77, 13.953], [2.36, 1.57, 14.964], [7.178, 4.536, 17.021], [4.864, 0.839, 18.092], [2.552, 7.502, 18.841], [9.038, 7.899, 16.023], [4.578, 2.16, 11.892], [7.133, 2.11, 15.871], [2.341, 3.416, 16.866], [5.154, 9.525, 17.559], [1.996, 4.821, 18.88], [1.22, 7.321, 17.492]]}, "notes_on_the_results": {"known_limit": "Where our DFT code holds a lanthanide's 4f shell in the core, it uses pslibrary's PAW files with an added f projector. That projector was set by agreement with VASP, so a repeat in VASP isn't wholly independent. "}, "run_times": ["melt and quench of 2 cells with the learned potential PET-MAD, 64 runs (166 atoms): 2,149 to 7,914 s each on 4 vCPUs (AMD EPYC, Intel Xeon).", "r²SCAN relaxation in our DFT code, 128 runs (166 atoms): 129 to 959 s each on 16 vCPUs (AMD EPYC, Intel Xeon).", "HSE06 single point in our DFT code, 4 runs (166 atoms): 522 to 1,186 s each on 16 vCPUs (AMD EPYC, Intel Xeon)."]}